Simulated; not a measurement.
{"formula": "La2NiIr4P3", "space_group": "P-4m2", "property": "magnetic ground state among collinear orders", "method": {"name": "r²SCAN", "program": "dft", "known_error": "On metals of V to Ni other than oxides and halides in our tests, it told rightly whether a magnet has a net moment or is an antiferromagnet in 82 of 96, made strong magnets' net moments 14% too large on average, and gave moments to 13 of 22 that have no magnetic order. Its competing phases and elements may have used any of our builds. Put on one zero, their energies agreed within 0.13 meV per atom in nine of ten, but about one magnetic run in fifty ended in another state."}, "notes": ["The moments are spins alone, and a site's is that within a sphere whose radius is about 0.4 of its atom's shortest bond.", "A label such as Ir3 counts that element's sites, in the structure's order.", "The values with spin–orbit coupling rest on a further run, with no atom moved and the spins started along c. All the others leave it out.", "Moments that are too large can reverse the polarisation's sign, as they do in iron.", "In our tests r²SCAN made most magnetic metals' net moments too large, a few by over half. A weak moment can be several times too large, and even a large one may not be real."], "caution": "Some of these results are doubtful; see the notes after them.", "structure": {"cell": {"a": 4.145, "c": 9.822}, "sites": [["La", "2g", 0, 0.5, 0.2412], ["Ni", "1a", 0, 0, 0], ["Ir", "1c", 0.5, 0.5, 0.5], ["Ir", "1d", 0, 0, 0.5], ["Ir", "2g", 0, 0.5, 0.8742], ["P", "1b", 0.5, 0.5, 0], ["P", "2g", 0, 0.5, 0.6373]], "relaxed_in": "r²SCAN", "starting_structure": "a calculated one from the Alexandria database"}, "values": {"magnetic_order": "ferromagnetic", "kind_of_order_is_decided_in_this_method": false, "net_moment_μB_per_formula_unit": 0.52, "magnetisation_T": 0.036, "site_moments_μB": {"Ni": 0.47, "Ir3": 0.09}, "spin_polarisation_at_fermi_level_percent": -15, "with_spin_orbit": {"sizes_of_spin_moments_μB": {"Ni": 0.42}, "net_spin_moment_μB_per_formula_unit": 0.49}, "without_it_on_the_same_k_points": {"sizes_of_spin_moments_μB": {"Ni": 0.51}, "net_spin_moment_μB_per_formula_unit": 0.61}, "list_of_orders": [{"order": "spins opposed in none of the Ni–Ni pairs at 4.14 Å and all at 9.82 Å", "energy_meV_per_magnetic_atom": -1.9}, {"order": "spins opposed in none of the Ni–Ni pairs at 4.14 Å and half at 9.82 Å", "energy_meV_per_magnetic_atom": -0.7}, {"order": "parallel spins", "energy_meV_per_magnetic_atom": 0}, {"order": "spins opposed in half of the Ni–Ni pairs at 4.14 Å and none at 9.82 Å (0.3 μB on Ni)", "energy_meV_per_magnetic_atom": 9.1}]}, "ground_state": {"method": "r²SCAN", "program": "dft", "energy_above_hull_meV_per_atom": 52}, "notes_on_the_results": {"notes": ["By their coarse meshes of k-points, the list's energies can be several meV off.", "The polarisation is averaged over about 0.1 eV, and is negative since it favours the minority spin.", "The magnetic order is undecided, since the lowest states are too close to rank with confidence. One of them has opposed spins and no net moment, and the values are for another. DFT often gives a metal weak moments that the real one lacks, so this one's may not be real.", "This is the lowest state found from nine collinear starts. The list's distances and energies, per Ni, are from rougher runs with fewer k-points, on the structure relaxed from parallel spins. With the full k-points, and relaxed only where that promised a gain, the best other state lies 0.4 meV per Ni higher. The list leaves out further states, from +11.6 up."]}}